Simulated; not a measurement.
{"formula": "C10H6Cd2Cl4CuN4O4", "space_group": "C2/c", "property": "orbital make-up of the electronic states", "method": {"name": "r²SCAN+rVV10, with Löwdin's projections of the states", "program": "our DFT code", "known_error": "In our tests on 61 crystals, our DFT code and VASP agreed within 0.05 eV on a centre and 1 point on a share nine times in ten, but another choice of orbitals often changes a share by 10 to 60% of itself, and typically moves a centre by 0.1 eV, or by 0.3 for an early metal's d and 0.7 for a metal's p."}, "notes": ["Our DFT code projects the states on free atoms' orbitals, made orthogonal by Löwdin's method, and our own script averages over energy, so counts and shares are approximate.", "A shell's centre is the mean energy of the middle 80% of its filled states, over all its element's atoms, and its marks are the means around their 10% and 90% points. Its count includes its share of the bonds, so a formally empty shell has one too.", "What a shell has below the lowest energy that is counted, as in the 2s bands of N, O and F, is left out, so its count can be short.", "In our tests against measurement (in arXiv:1505.05245 and arXiv:2007.11150), r²SCAN put the d states of Zn and Cd 1.6 to 3.2 eV too high.", "Energies are from the valence-band top, and states are counted down to −12 eV, or −17 for Cd 4d. A shell may have gaps between its marks, so its centre is a mean and needn't be a level. Weight in a distant band can pull a mark far out, and the centre too.", "The shares of the highest filled and the lowest empty state are means over any states that are degenerate with them. Those within 0.3 eV can differ, since a flatter band nearby can outweigh that state.", "The rest of the states lies in shells that aren't named, such as most elements' outer s, or in no orbital, as between the atoms. Most metals' empty p shells aren't projected on, so their neighbours' counts and shares take in part of that weight.", "The remaining notes are on the crystal's structure and ground state.", "r²SCAN binds monovalent Cu in oxides too weakly against divalent Cu and the metal, by about 0.1 eV for each Cu atom in our test against measurement. So it makes Cu₂O unstable against CuO and Cu, though the real one is stable. r²SCAN binds monovalent Cu in halides too weakly against divalent Cu and the metal, by 0.3 to 0.5 eV for each Cu atom in our tests against measurement. So it makes the real CuCl, CuBr and CuI unstable, and halides with less Cu too stable.", "Without a U, the gap in r²SCAN+rVV10 of a compound with moments on an open d shell can be several times too narrow.", "r²SCAN+rVV10 can choose the wrong magnetic order, or give one to a crystal that really has none."], "caution": "The crystal's structure or ground state is in some doubt; see the notes after the results.", "structure": {"cell": {"a": 14.924, "b": 9.042, "c": 13.429, "beta": 101.28}, "sites": [["Cu", "4c", 0.25, 0.25, 0], ["Cd", "8f", 0.0544, 0.087, 0.6344], ["C", "8f", 0.1077, 0.3367, 0.467], ["C", "8f", 0.1429, 0.4704, 0.4396], ["C", "8f", 0.1775, 0.3733, 0.6329], ["C", "8f", 0.2123, 0.4942, 0.1063], ["C", "8f", 0.2296, 0.1061, 0.8188], ["O", "8f", 0.203, 0.0622, 0.7301], ["O", "8f", 0.213, 0.2315, 0.8535], ["N", "8f", 0.1246, 0.2897, 0.5631], ["N", "8f", 0.194, 0.4461, 0.0102], ["H", "8f", 0.065, 0.2676, 0.4108], ["H", "8f", 0.1289, 0.488, 0.8625], ["H", "8f", 0.1912, 0.3363, 0.7112], ["Cl", "4e", 0, 0.1095, 0.25], ["Cl", "4e", 0, 0.7119, 0.25], ["Cl", "8f", 0.0909, 0.1171, 0.0116]], "relaxed_in": "r²SCAN+rVV10", "starting_structure": "a measured one from the Crystallography Open Database"}, "values": {"filled_shells": {"Cu 3d": {"electrons_per_atom": 9.2, "centre_eV": -2.43, "lower_mark_eV": -4.7, "upper_mark_eV": -0.8}, "Cd 4d": {"electrons_per_atom": 10.0, "centre_eV": -7.14, "lower_mark_eV": -7.5, "upper_mark_eV": -6.1}, "C 2p": {"electrons_per_atom": 2.2, "centre_eV": -5.98, "lower_mark_eV": -9.4, "upper_mark_eV": -2.2}, "O 2p": {"electrons_per_atom": 4.7, "centre_eV": -3.99, "lower_mark_eV": -7.9, "upper_mark_eV": -1.4}, "N 2p": {"electrons_per_atom": 3.2, "centre_eV": -5.3, "lower_mark_eV": -9.1, "upper_mark_eV": -2.2}, "H 1s": {"electrons_per_atom": 0.6, "centre_eV": -6.59, "lower_mark_eV": -8.9, "upper_mark_eV": -4.1}, "Cl 3p": {"electrons_per_atom": 5.7, "centre_eV": -2.03, "lower_mark_eV": -3.9, "upper_mark_eV": -1.1}}, "shares_within_0.3_eV_of_the_valence_band_top_percent": {"Cu 3d": 45, "Cl 3p": 37, "O 2p": 7, "N 2p": 4, "C 2p": 1, "Cd 4d": 1, "the rest": 4}, "shares_within_0.3_eV_of_the_conduction_band_bottom_percent": {"N 2p": 32, "C 2p": 26, "Cu 3d": 25, "O 2p": 11, "Cl 3p": 1, "the rest": 5}, "shares_of_the_highest_filled_state_percent": {"Cu 3d": 44, "Cl 3p": 42, "O 2p": 5, "N 2p": 4, "Cd 4d": 1, "C 2p": 1, "the rest": 3}, "shares_of_the_lowest_empty_state_percent": {"Cu 3d": 60, "O 2p": 18, "N 2p": 11, "C 2p": 3, "H 1s": 1, "the rest": 8}}, "ground_state": {"method": "r²SCAN+rVV10", "program": "our DFT code", "energy_above_hull_meV_per_atom": 202, "magnetic_order": "antiferromagnetic", "kind_of_order_is_decided_in_this_method": false}, "notes_on_the_results": {"notes": ["The remaining notes are on the crystal's structure and ground state.", "The magnetic order is undecided, since the lowest states are too close to rank with confidence. The spins lie 8.1 Å or more apart and hardly couple, so they would be paramagnetic at all but the lowest temperatures."]}, "run_times": {"this_property": ["Our DFT code, r²SCAN+rVV10 single point with density of states (62 atoms, 48 k-points, 320-point k-mesh for the density of states, spin-polarised): 14 min on 16 vCPUs (AMD EPYC)."]}}